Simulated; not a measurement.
{"formula": "LuYN2", "space_group": "R-3m", "property": "refractive index and optical absorption", "method": {"name": "r²SCAN by independent particles, moved to HSE06's gap, without excitons, local fields, phonons or spin–orbit coupling", "program": "dft", "known_error": "In our tests on 54 crystals with direct gaps over 1.2 eV, it missed the refractive index measured below the gap by 3% on average, while Abbe numbers were about a quarter too high, and absorption near the edge was often only half the measured."}, "notes": ["Coordinates of k are in the reciprocal axes of the conventional cell."], "caution": "The crystal's structure or ground state is in some doubt; see the notes after the results.", "values": {"refractive_index_at_long_wavelengths": 2.94, "electronic_permittivity": 8.66, "refractive_index_at_589_nm": 3.16, "refractive_index_at_589_nm_by_polarisation": {"across c": 3.16, "along c": 3.17}, "birefringence_at_long_wavelengths": 0.006, "birefringence_at_589_nm": 0.008, "abbe_number": null, "onset_of_direct_absorption_at_1_per_μm_eV": 1.57, "onset_above_band_gap_eV": 0.6, "onset_of_direct_absorption_at_10_per_μm_eV": 1.68, "direct_absorption_at_589_nm_per_μm": 19, "efficiency_of_an_ideal_solar_cell_0.5_μm_thick_by_direct_absorption_percent": 16.3}, "structure": {"cell": {"a": 3.405, "c": 16.688}, "sites": [["Lu", "3a", 0, 0, 0], ["Y", "3b", 0, 0, 0.5], ["N", "6c", 0, 0, 0.2521]], "relaxed_in": "r²SCAN", "starting_structure": "a calculated one from the Alexandria database"}, "ground_state": {"method": "r²SCAN", "program": "dft", "energy_above_hull_meV_per_atom": 8, "magnetic_order": "none"}, "notes_on_the_results": {"notes": ["Every transition is moved up by 0.63 eV, which makes the least direct gap 1.57 eV, as in HSE06. The band gap in HSE06 is 0.97 eV, and without phonons nothing is absorbed between the two.", "The transition across r²SCAN's least direct gap, at the zone-boundary point k = (0, 0.5, 1), is allowed: its Kane energy 2|p|²/m is 3.82 eV, as a mean over polarisations (3.8 across c and 3.9 along c). That is summed over the 2 transitions within about 0.03 eV of the lowest.", "Up to 9 eV, the mean ε₂, smoothed by 0.1 eV, has a peak of 5.7 at 2.1 eV.", "Light of 589 nm lies above the direct gap, so the index there is the real part of a complex one, which we haven't tested and which can change fast with the wavelength. The mean index doesn't rise from 656 nm to 486, where it is 3.37 and 2.89, so it has no Abbe number.", "Sunlight (AM1.5G) offers 49.9 mA/cm² above the band gap of 0.97 eV, of which a film 500 nm thick on a mirror, with no reflection at its front, absorbs 26.6 by direct transitions. With only the radiative loss of a perfect absorber with that gap, a film's efficiency would be 16.3%. With so indirect a gap a real film also absorbs with a phonon's help, as silicon does, and could be far more efficient.", "The onsets share the error of HSE06's gap. In our tests on 27 semiconductors to which it gave under 1 eV, HSE06 missed the measured gap by 0.2 eV on average.", "The remaining notes are on the crystal's structure and ground state.", "In r²SCAN, a gap as narrow as this crystal's is often half the real one, or less."]}, "run_times": {"this_property": ["HSE06 single point (4 atoms, 256 k-points): 7 s on 16 vCPUs (Intel Xeon).", "r²SCAN single point with independent-particle optics (4 atoms, 500 k-points, 46 bands, k·p interpolation between the k-points): 31 s on 4 vCPUs (Intel Xeon).", "r²SCAN single point with independent-particle optics (4 atoms, 500 k-points, 1 k-point for the optics, 16 empty bands): 11 s on 4 vCPUs (Intel Xeon).", "Together these used 4.7 vCPU-minutes."]}}